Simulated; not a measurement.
{"material": "amorphous Zn₅₁Al₃₅Ga₇Mg₇ oxide", "nominal_atomic_percent": {"Al": 15.84, "Ga": 3.17, "Mg": 3.17, "O": 54.75, "Zn": 23.08}, "how_its_cells_were_made": "The learned potential PET-MAD-S 1.6 cooled 6 melts of about 96 atoms (starting temperature 3100 to 3500 K) at 71 to 210 K/ps, with its pressure corrected to DFT's, to 45% of their starting temperature, and then to 300 K in a few ps. VASP, in r²SCAN+rVV10 without spin, then relaxed each glass's atoms and volume at 0 K. Springs kept the hot anions from pairing. So fast a quench leaves more disorder than a real glass has, and the composition may really crystallise or unmix.", "cell": "Number 3 of 6. One cell's values scatter about the glass's.", "atoms_in_the_cell": {"Al": 15, "Ga": 3, "Mg": 3, "O": 52, "Zn": 22}, "structure": {"method": "A learned potential's quench, last relaxed in r²SCAN+rVV10 by our DFT code.", "cubic_cell_side_angstrom": 10.47, "positions_angstrom": {"Al": [[4.09, 0.92, 0.27], [6.13, 4.78, 3.07], [4.73, 1.93, 6.22], [5.3, 5.8, 5.99], [6.39, 2.9, 0.66], [8.59, 2.85, 2.65], [1.62, 10.18, 1.92], [1.26, 6.93, 0.97], [10.27, 3.76, 7.92], [0.3, 8.1, 7.31], [0.18, 4.22, 0.52], [1.07, 10.04, 5.23], [9.57, 6.44, 9.33], [1.42, 1.81, 9.98], [6.75, 6.1, 0.41]], "Ga": [[3.33, 8.16, 6.74], [9.04, 7.91, 4.65], [5.38, 8.63, 9.3]], "Mg": [[3.52, 4.18, 0.65], [8.87, 6.6, 2.13], [0.4, 4.76, 3.59]], "O": [[8.99, 8.35, 2.91], [6.25, 5.94, 7.45], [10.41, 8.73, 5.63], [3.79, 4.72, 9.13], [9.32, 3.48, 4.08], [7.03, 5.93, 2.15], [1.33, 8.55, 1.53], [3.28, 0.38, 1.77], [9.45, 3.21, 1.2], [4.44, 4.68, 2.58], [2.9, 1.03, 9.45], [5.02, 0.28, 6.79], [8.75, 9.8, 0.35], [4.69, 2.5, 0.62], [10.14, 4.76, 9.37], [2.48, 9.72, 6.22], [0.53, 7.27, 9.88], [6.26, 10.03, 3.03], [8.81, 3.81, 6.98], [1.5, 0.04, 3.63], [1.78, 7.16, 7.05], [8.78, 1.11, 2.82], [4.69, 7.47, 5.75], [2.79, 6.13, 0.85], [4.55, 2.1, 4.43], [2.04, 5.8, 3.92], [8.35, 6.67, 0.04], [0.21, 1.03, 5.84], [6.85, 8.97, 8.33], [5.68, 3.03, 7.21], [7.45, 8.4, 5.53], [1.13, 4.19, 6.83], [5.2, 10.05, 0.03], [3.75, 8.28, 8.55], [7.4, 1.67, 0.06], [0.72, 0.64, 0.66], [1.81, 3.04, 3.86], [3.03, 2.16, 6.77], [6.41, 5.1, 4.77], [8.15, 0.77, 7.79], [1.69, 3.33, 0.37], [7.32, 1.36, 5.32], [9.37, 7.06, 7.7], [0.39, 9.52, 8.33], [3.79, 4.87, 5.97], [0.17, 5.63, 1.65], [9.4, 6.11, 4.38], [4.59, 7.92, 2.98], [0.29, 2.21, 8.69], [5.45, 7.14, 10.37], [6.83, 3.18, 2.46], [6.45, 4.46, 10.33]], "Zn": [[4.91, 9.29, 1.81], [5.82, 8.45, 4.36], [8.37, 4.77, 5.35], [2.95, 1.46, 3.48], [9.24, 1.23, 0.72], [5.7, 4.43, 8.54], [3.43, 4.1, 4.16], [10.03, 0.63, 7.71], [7.46, 7.41, 7.32], [6.22, 1.33, 3.74], [7.51, 0.04, 9.48], [1.42, 2.57, 5.69], [9.15, 1.48, 4.76], [8.03, 9.81, 2.21], [6.9, 10.19, 6.58], [1.91, 5.77, 5.8], [3.44, 6.5, 2.76], [3.61, 6.59, 9.58], [3.2, 0.35, 7.67], [3.03, 3.92, 7.62], [10.47, 9.18, 10.22], [7.49, 2.43, 7.08]]}}, "density": {"method": "The volume that VASP's r²SCAN+rVV10 gave after the learned potential's quench.", "known_error": "It was 4% from the measured density (root mean square) in 45 oxide glasses and dense films.", "g_per_cm3": 4.28}, "thermal_conductivity": {"method": "Calculated by the harmonic theory of Allen and Feldman, in r²SCAN+rVV10 without spin, by our plane-wave PAW DFT code. That relaxed the cell's atoms again at its volume, to 0.003 eV/Å, and found its force constants by perturbation theory, at 500 eV and Γ. They were interpolated to 4×4×4 wavevectors, with the long-ranged forces of the Born charges. A mode's diffusivity sums its couplings to the others by the heat flux, and we gave that sum's delta function a Gaussian's standard deviation of 1.2 meV, which is four spacings of the lower half of the modes. The modes have Bose–Einstein statistics, and the structure is frozen at every temperature. Anharmonicity, the long free paths of sound waves, any electrons' heat and a film's interfaces are left out.", "known_error": "It usually reads low, and it failed its check on films. For about 55 bulk oxide glasses at room temperature, it gave a median 0.8 of the measured value, and 0.65 to 1.1 for eight in ten. About a quarter of those were measured as diffusivities, which we multiplied by our own heat capacities. For 19 oxide and nitride films the median was 0.8 too, but that range was 0.5 to 1.6, and it predicted the changes between one laboratory's films no better than assuming none. In–Zn and In–Ga–Zn oxides read 0.45 to 0.75, and no oxide of Hf or Zr could be checked. Other temperatures are nearly unchecked, and the cold values can be much lower still, as Si₃N₄'s was at 100 K.", "at_300_k_w_per_m_k": 0.85, "along_x_y_and_z_at_300_k_w_per_m_k": [0.845, 0.874, 0.831], "by_temperature_w_per_m_k": {"100 K": 0.447, "150 K": 0.609, "200 K": 0.719, "250 K": 0.796, "300 K": 0.85, "400 K": 0.918, "500 K": 0.956, "600 K": 0.98}}, "dielectric_response": {"method": "Perturbation theory in r²SCAN+rVV10 by our DFT code, on a shifted 2×2×2 mesh, with the ions' part from the harmonic modes at Γ. One soft mode can dominate that part in a cell.", "known_error": "These weren't themselves checked against measurements. In 356 oxide cells both constants were a median 2% above those of a method in VASP, whose static constant erred by about 25% against measured oxides. That one was 1.6 to 1.8 times too high for five of nine films with much La or Zr, and only 0.4 to 0.6 of the four highest measured constants, those of Nb₂O₅, SrTa₂O₆, LaLuO₃ and a bismuth borate.", "electronic_dielectric_constant": 3.28, "static_dielectric_constant": 9.19, "mean_born_charges_e": {"Al": 2.65, "Ga": 2.71, "Mg": 2.12, "O": -1.9, "Zn": 2.02}}, "notes_on_the_results": {"remarks": ["1 of the 6 melts showed Bragg peaks at first, and ended amorphous only when cooled again, faster."]}, "run_times": ["r²SCAN+rVV10 relaxation, perturbation theory with a field and Allen–Feldman sums in our DFT code (95 atoms): 450 s on 16 vCPUs (AMD EPYC)."]}